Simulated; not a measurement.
{"material": "amorphous B₀.₆Si₀.₄O₁.₄₆N₀.₁₆ on 4H-SiC", "family": "amorphous insulators on GaN and silicon carbide", "design": {"channel": "4H-SiC", "host": "B", "guest": "Si", "share": 0.4, "nitrogen": 0.1}, "what": "one periodic stack of amorphous B₀.₆Si₀.₄O₁.₄₆N₀.₁₆ and 4H-SiC(0001), with two interfaces", "formula": "B27C120H24N9O75Si138", "method": "Quenched from the melt with the learned potential PET-MAD, and partly relaxed in r²SCAN with the channel's inner planes held. The barriers use this stack's line-up, HSE06 edges for the channel, and dielectric-dependent PBE0 edges for the vibrating glass. The channel is two mirrored halves, whose backs are capped with hydrogen and face each other across a gap.", "check_against_measurements": {"summary": "Barriers for holes were compared with 18 photoemission values from three groups, mostly of simple oxides on GaN. A change of insulator within one group's values was 0.63 eV off, against 1.03 eV for predicting no change, but among the metal oxides alone it was hardly better than predicting no change. Barriers for electrons failed the same check (1.6 eV off, no better than no change), and oxynitrides, the interface's own dipole and the other properties are unchecked.", "properties": {"barrier for holes": {"bar": "missed, with an error in a change of 0.63 eV, where 0.5 was allowed and predicting no change gives 1.03", "least_change_taken_as_resolved": "0.65 eV"}}, "failed": {"barrier for electrons": "an error in a change of 1.63 eV, against a bar of 0.50 and 1.60 for predicting no change"}}, "known_limit": "Against 12 measured cases on GaN and SiC, ten of this method's conduction edges were within about 0.8 eV, as often high as low. MgO's was about 3 eV too low, and that of an oxide of Al and Ti 1.5 eV too high. So a change in the barrier for electrons between insulators was no better than predicting none.", "caveats": ["By our own rule, a cell is partly crystallised if its cations' strongest Bragg peak is over half a perfect crystal's. Glassy ones have 0.15 to 0.4 of it, and some lie between.", "The hybrid's gaps of these glasses can miss those of real films by about 2 eV either way. Silica's is 9.9 eV against a measured 8.9 (Afanas'ev and Stesmans, 2000), and MgO's barriers on GaN are 2.3 eV for holes and 0.1 for electrons, against a measured 1.2 and 2.8 (Supardan and colleagues, 2019)."], "quench_ps": 13.8, "partly_crystallised": false, "strongest_bragg_peak_of_the_cations": 0.209, "barriers_ev": {"electrons": 3.61, "holes": 2.549}, "r2scan_gap_at_one_k_point_ev": 1.792, "largest_force_left_ev_angstrom": 0.133, "structure_from_learned_potential": {"lattice_angstrom": [[9.228, 5.328, 0.0], [-9.228, 5.328, 0.0], [0.0, 0.0, 47.312]], "sites_fractional": [["Si", 0.9922, 0.4979, 0.5793], ["Si", 0.1713, 0.8349, 0.5796], ["Si", 0.9999, 0.0006, 0.5787], ["Si", 0.165, 0.3392, 0.5774], ["Si", 0.3387, 0.6624, 0.5818], ["Si", 0.3324, 0.1661, 0.5784], ["Si", 0.4921, 0.4969, 0.5803], ["Si", 0.6694, 0.8388, 0.581], ["Si", 0.4977, 0.0005, 0.58], ["Si", 0.665, 0.335, 0.578], ["Si", 0.831, 0.6673, 0.5716], ["Si", 0.8423, 0.1674, 0.5814], ["C", 0.1667, 0.6642, 0.5686], ["C", 0.333, 0.9999, 0.5646], ["C", 0.1657, 0.1681, 0.5662], ["C", 0.3329, 0.5002, 0.5646], ["C", 0.5006, 0.8343, 0.5673], ["C", 0.4985, 0.3338, 0.5661], ["C", 0.6634, 0.6672, 0.5671], ["C", 0.8339, 0.0005, 0.5653], ["C", 0.6699, 0.1669, 0.5681], ["C", 0.831, 0.5012, 0.5641], ["C", 0.0019, 0.8332, 0.5664], ["C", 0.9958, 0.335, 0.5653], ["Si", 0.1677, 0.666, 0.5271], ["Si", 0.3337, 0.9998, 0.5256], ["Si", 0.1664, 0.1672, 0.5261], ["Si", 0.3332, 0.5003, 0.5257], ["Si", 0.5001, 0.8337, 0.5269], ["Si", 0.499, 0.3332, 0.5261], ["Si", 0.6651, 0.6668, 0.5258], ["Si", 0.8329, 0.0008, 0.526], ["Si", 0.6675, 0.1659, 0.5269], ["Si", 0.8331, 0.4997, 0.5246], ["Si", 0.0012, 0.834, 0.5254], ["Si", 0.9986, 0.3332, 0.5259], ["C", 0.1667, 0.5, 0.5128], ["C", 0.3333, 0.8333, 0.5128], ["C", 0.1667, 1.0, 0.5128], ["C", 0.3333, 0.3333, 0.5128], ["C", 0.5, 0.6667, 0.5128], ["C", 0.5, 0.1667, 0.5128], ["C", 0.6667, 0.5, 0.5128], ["C", 0.8333, 0.8333, 0.5128], ["C", 0.6667, 1.0, 0.5128], ["C", 0.8333, 0.3333, 0.5128], ["C", 0.0, 0.6667, 0.5128], ["C", 0.0, 0.1667, 0.5128], ["Si", 0.1667, 0.5, 0.4728], ["Si", 0.3333, 0.8333, 0.4728], ["Si", 0.1667, 1.0, 0.4728], ["Si", 0.3333, 0.3333, 0.4728], ["Si", 0.5, 0.6667, 0.4728], ["Si", 0.5, 0.1667, 0.4728], ["Si", 0.6667, 0.5, 0.4728], ["Si", 0.8333, 0.8333, 0.4728], ["Si", 0.6667, 1.0, 0.4728], ["Si", 0.8333, 0.3333, 0.4728], ["Si", 0.0, 0.6667, 0.4728], ["Si", 0.0, 0.1667, 0.4728], ["C", 0.1667, 0.6667, 0.4595], ["C", 0.3333, 0.0, 0.4595], ["C", 0.1667, 0.1667, 0.4595], ["C", 0.3333, 0.5, 0.4595], ["C", 0.5, 0.8333, 0.4595], ["C", 0.5, 0.3333, 0.4595], ["C", 0.6667, 0.6667, 0.4595], ["C", 0.8333, 0.0, 0.4595], ["C", 0.6667, 0.1667, 0.4595], ["C", 0.8333, 0.5, 0.4595], ["C", 0.0, 0.8333, 0.4595], ["C", 0.0, 0.3333, 0.4595], ["Si", 0.1667, 0.6667, 0.4196], ["Si", 0.3333, 0.0, 0.4196], ["Si", 0.1667, 0.1667, 0.4196], ["Si", 0.3333, 0.5, 0.4196], ["Si", 0.5, 0.8333, 0.4196], ["Si", 0.5, 0.3333, 0.4196], ["Si", 0.6667, 0.6667, 0.4196], ["Si", 0.8333, 0.0, 0.4196], ["Si", 0.6667, 0.1667, 0.4196], ["Si", 0.8333, 0.5, 0.4196], ["Si", 0.0, 0.8333, 0.4196], ["Si", 0.0, 0.3333, 0.4196], ["C", 1.0, 0.5, 0.4064], ["C", 0.1667, 0.8333, 0.4064], ["C", 0.0, 0.0, 0.4064], ["C", 0.1667, 0.3333, 0.4064], ["C", 0.3333, 0.6667, 0.4064], ["C", 0.3333, 0.1667, 0.4064], ["C", 0.5, 0.5, 0.4064], ["C", 0.6667, 0.8333, 0.4064], ["C", 0.5, 1.0, 0.4064], ["C", 0.6667, 0.3333, 0.4064], ["C", 0.8333, 0.6667, 0.4064], ["C", 0.8333, 0.1667, 0.4064], ["Si", 1.0, 0.5, 0.3664], ["Si", 0.1667, 0.8333, 0.3664], ["Si", 0.0, 0.0, 0.3664], ["Si", 0.1667, 0.3333, 0.3664], ["Si", 0.3333, 0.6667, 0.3664], ["Si", 0.3333, 0.1667, 0.3664], ["Si", 0.5, 0.5, 0.3664], ["Si", 0.6667, 0.8333, 0.3664], ["Si", 0.5, 1.0, 0.3664], ["Si", 0.6667, 0.3333, 0.3664], ["Si", 0.8333, 0.6667, 0.3664], ["Si", 0.8333, 0.1667, 0.3664], ["C", 0.1667, 0.6667, 0.353], ["C", 0.3333, 0.0, 0.353], ["C", 0.1667, 0.1667, 0.353], ["C", 0.3333, 0.5, 0.353], ["C", 0.5, 0.8333, 0.353], ["C", 0.5, 0.3333, 0.353], ["C", 0.6667, 0.6667, 0.353], ["C", 0.8333, 0.0, 0.353], ["C", 0.6667, 0.1667, 0.353], ["C", 0.8333, 0.5, 0.353], ["C", 0.0, 0.8333, 0.353], ["C", 0.0, 0.3333, 0.353], ["H", 0.1667, 0.6667, 0.3304], ["H", 0.3333, 0.0, 0.3304], ["H", 0.1667, 0.1667, 0.3304], ["H", 0.3333, 0.5, 0.3304], ["H", 0.5, 0.8333, 0.3304], ["H", 0.5, 0.3333, 0.3304], ["H", 0.6667, 0.6667, 0.3304], ["H", 0.8333, 0.0, 0.3304], ["H", 0.6667, 0.1667, 0.3304], ["H", 0.8333, 0.5, 0.3304], ["H", 0.0, 0.8333, 0.3304], ["H", 0.0, 0.3333, 0.3304], ["Si", 0.0016, 0.5035, 0.0003], ["Si", 0.1661, 0.8333, 0.0006], ["Si", 0.9951, 0.9994, 0.0003], ["Si", 0.1686, 0.3313, 0.0005], ["Si", 0.3301, 0.6681, 0.0001], ["Si", 0.3307, 0.17, 0.9999], ["Si", 0.5012, 0.5036, 0.0004], ["Si", 0.6641, 0.8315, 0.0016], ["Si", 0.5071, 0.0035, 0.9991], ["Si", 0.6702, 0.3388, 0.0002], ["Si", 0.8294, 0.6692, 0.9995], ["Si", 0.8286, 0.1647, 0.9999], ["C", 0.1663, 0.6679, 0.0147], ["C", 0.3364, 0.0031, 0.0113], ["C", 0.1636, 0.1642, 0.0142], ["C", 0.3329, 0.5016, 0.0128], ["C", 0.498, 0.8338, 0.0132], ["C", 0.5, 0.3351, 0.0125], ["C", 0.6657, 0.6669, 0.0149], ["C", 0.8303, 0.0002, 0.0137], ["C", 0.6671, 0.1707, 0.0136], ["C", 0.8353, 0.5049, 0.013], ["C", 0.9986, 0.8343, 0.0126], ["C", 0.9992, 0.3328, 0.0117], ["Si", 0.1666, 0.6668, 0.0538], ["Si", 0.3343, 0.0007, 0.0526], ["Si", 0.1659, 0.1659, 0.0536], ["Si", 0.3334, 0.5005, 0.0531], ["Si", 0.4993, 0.8333, 0.0532], ["Si", 0.5, 0.3337, 0.053], ["Si", 0.6666, 0.6665, 0.0539], ["Si", 0.8329, 0.0001, 0.0535], ["Si", 0.6666, 0.1673, 0.0533], ["Si", 0.8339, 0.5013, 0.0531], ["Si", 0.9994, 0.8332, 0.053], ["Si", 0.9997, 0.3331, 0.0527], ["C", 0.1667, 0.5, 0.0664], ["C", 0.3333, 0.8333, 0.0664], ["C", 0.1667, 1.0, 0.0664], ["C", 0.3333, 0.3333, 0.0664], ["C", 0.5, 0.6667, 0.0664], ["C", 0.5, 0.1667, 0.0664], ["C", 0.6667, 0.5, 0.0664], ["C", 0.8333, 0.8333, 0.0664], ["C", 0.6667, 1.0, 0.0664], ["C", 0.8333, 0.3333, 0.0664], ["C", 0.0, 0.6667, 0.0664], ["C", 0.0, 0.1667, 0.0664], ["Si", 0.1667, 0.5, 0.1064], ["Si", 0.3333, 0.8333, 0.1064], ["Si", 0.1667, 1.0, 0.1064], ["Si", 0.3333, 0.3333, 0.1064], ["Si", 0.5, 0.6667, 0.1064], ["Si", 0.5, 0.1667, 0.1064], ["Si", 0.6667, 0.5, 0.1064], ["Si", 0.8333, 0.8333, 0.1064], ["Si", 0.6667, 1.0, 0.1064], ["Si", 0.8333, 0.3333, 0.1064], ["Si", 0.0, 0.6667, 0.1064], ["Si", 0.0, 0.1667, 0.1064], ["C", 0.1667, 0.6667, 0.1198], ["C", 0.3333, 0.0, 0.1198], ["C", 0.1667, 0.1667, 0.1198], ["C", 0.3333, 0.5, 0.1198], ["C", 0.5, 0.8333, 0.1198], ["C", 0.5, 0.3333, 0.1198], ["C", 0.6667, 0.6667, 0.1198], ["C", 0.8333, 0.0, 0.1198], ["C", 0.6667, 0.1667, 0.1198], ["C", 0.8333, 0.5, 0.1198], ["C", 0.0, 0.8333, 0.1198], ["C", 0.0, 0.3333, 0.1198], ["Si", 0.1667, 0.6667, 0.1597], ["Si", 0.3333, 0.0, 0.1597], ["Si", 0.1667, 0.1667, 0.1597], ["Si", 0.3333, 0.5, 0.1597], ["Si", 0.5, 0.8333, 0.1597], ["Si", 0.5, 0.3333, 0.1597], ["Si", 0.6667, 0.6667, 0.1597], ["Si", 0.8333, 0.0, 0.1597], ["Si", 0.6667, 0.1667, 0.1597], ["Si", 0.8333, 0.5, 0.1597], ["Si", 0.0, 0.8333, 0.1597], ["Si", 0.0, 0.3333, 0.1597], ["C", 1.0, 0.5, 0.1728], ["C", 0.1667, 0.8333, 0.1728], ["C", 0.0, 0.0, 0.1728], ["C", 0.1667, 0.3333, 0.1728], ["C", 0.3333, 0.6667, 0.1728], ["C", 0.3333, 0.1667, 0.1728], ["C", 0.5, 0.5, 0.1728], ["C", 0.6667, 0.8333, 0.1728], ["C", 0.5, 1.0, 0.1728], ["C", 0.6667, 0.3333, 0.1728], ["C", 0.8333, 0.6667, 0.1728], ["C", 0.8333, 0.1667, 0.1728], ["Si", 1.0, 0.5, 0.2129], ["Si", 0.1667, 0.8333, 0.2129], ["Si", 0.0, 0.0, 0.2129], ["Si", 0.1667, 0.3333, 0.2129], ["Si", 0.3333, 0.6667, 0.2129], ["Si", 0.3333, 0.1667, 0.2129], ["Si", 0.5, 0.5, 0.2129], ["Si", 0.6667, 0.8333, 0.2129], ["Si", 0.5, 1.0, 0.2129], ["Si", 0.6667, 0.3333, 0.2129], ["Si", 0.8333, 0.6667, 0.2129], ["Si", 0.8333, 0.1667, 0.2129], ["C", 0.1667, 0.6667, 0.2262], ["C", 0.3333, 0.0, 0.2262], ["C", 0.1667, 0.1667, 0.2262], ["C", 0.3333, 0.5, 0.2262], ["C", 0.5, 0.8333, 0.2262], ["C", 0.5, 0.3333, 0.2262], ["C", 0.6667, 0.6667, 0.2262], ["C", 0.8333, 0.0, 0.2262], ["C", 0.6667, 0.1667, 0.2262], ["C", 0.8333, 0.5, 0.2262], ["C", 0.0, 0.8333, 0.2262], ["C", 0.0, 0.3333, 0.2262], ["H", 0.1667, 0.6667, 0.2488], ["H", 0.3333, 0.0, 0.2488], ["H", 0.1667, 0.1667, 0.2488], ["H", 0.3333, 0.5, 0.2488], ["H", 0.5, 0.8333, 0.2488], ["H", 0.5, 0.3333, 0.2488], ["H", 0.6667, 0.6667, 0.2488], ["H", 0.8333, 0.0, 0.2488], ["H", 0.6667, 0.1667, 0.2488], ["H", 0.8333, 0.5, 0.2488], ["H", 0.0, 0.8333, 0.2488], ["H", 0.0, 0.3333, 0.2488], ["N", 0.2062, 0.7524, 0.7982], ["Si", 0.2803, 0.9476, 0.6905], ["B", 0.8094, 0.4214, 0.6265], ["O", 0.3631, 0.6529, 0.6149], ["B", 0.7954, 0.7615, 0.6848], ["B", 0.6881, 0.3554, 0.9379], ["O", 0.134, 0.2254, 0.6569], ["N", 0.8462, 0.8665, 0.7607], ["O", 0.4772, 0.062, 0.881], ["B", 0.9946, 0.0415, 0.9387], ["Si", 0.7739, 0.4907, 0.8864], ["O", 0.8318, 0.9589, 0.8285], ["O", 0.6583, 0.8142, 0.967], ["O", 0.4729, 0.0047, 0.6142], ["N", 0.7651, 0.6414, 0.8758], ["N", 0.9669, 0.1525, 0.759], ["O", 0.2273, 0.2013, 0.7504], ["O", 0.478, 0.5001, 0.6136], ["O", 0.5417, 0.007, 0.965], ["B", 0.119, 0.7864, 0.9083], ["B", 0.2148, 0.2164, 0.9539], ["O", 0.5966, 0.225, 0.9258], ["Si", 0.3086, 0.9737, 0.8719], ["B", 0.8565, 0.0019, 0.6185], ["O", 0.3871, 0.242, 0.9025], ["O", 0.7523, 0.577, 0.7441], ["N", 0.8809, 0.1505, 0.618], ["O", 0.2237, 0.9218, 0.9015], ["Si", 0.6131, 0.6425, 0.8858], ["O", 0.4823, 0.4852, 0.879], ["Si", 0.2812, 0.0798, 0.746], ["O", 0.2535, 0.831, 0.8528], ["O", 0.1032, 0.548, 0.8408], ["N", 0.5648, 0.1841, 0.807], ["B", 0.9094, 0.7639, 0.8799], ["N", 0.2902, 0.0504, 0.8057], ["Si", 0.1631, 0.6694, 0.9532], ["O", 0.1817, 0.3131, 0.9663], ["O", 0.7684, 0.4742, 0.9211], ["O", 0.243, 0.411, 0.9081], ["B", 0.6982, 0.2367, 0.7153], ["O", 0.9787, 0.9879, 0.6132], ["O", 0.8152, 0.2768, 0.6979], ["Si", 0.1578, 0.8867, 0.7924], ["B", 0.6575, 0.451, 0.7302], ["O", 0.0377, 0.384, 0.8801], ["O", 0.5193, 0.5251, 0.9657], ["B", 0.5153, 0.9478, 0.7143], ["O", 0.6378, 0.3413, 0.8748], ["O", 0.3255, 0.0199, 0.6597], ["O", 0.3888, 0.8906, 0.6991], ["O", 0.2984, 0.0702, 0.7129], ["O", 0.7963, 0.4196, 0.6546], ["O", 0.3973, 0.5582, 0.713], ["O", 0.8035, 0.143, 0.9654], ["Si", 0.2357, 0.7034, 0.8317], ["Si", 0.4511, 0.683, 0.7373], ["O", 0.5349, 0.4333, 0.7174], ["B", 0.2365, 0.092, 0.8296], ["O", 0.5815, 0.7526, 0.8681], ["O", 0.8027, 0.675, 0.965], ["O", 0.8855, 0.9929, 0.9195], ["B", 0.6715, 0.7877, 0.6427], ["B", 0.4347, 0.1296, 0.7923], ["O", 0.1114, 0.0976, 0.8264], ["O", 0.7856, 0.8348, 0.6617], ["O", 0.3305, 0.1491, 0.6127], ["B", 0.1005, 0.1855, 0.7543], ["Si", 0.9714, 0.9387, 0.8309], ["O", 0.3071, 0.6688, 0.9654], ["O", 0.3777, 0.6858, 0.8367], ["B", 0.2574, 0.7054, 0.7758], ["O", 0.5433, 0.6773, 0.6495], ["B", 0.7855, 0.0226, 0.9079], ["O", 0.6822, 0.3597, 0.6118], ["B", 0.993, 0.6905, 0.6883], ["B", 0.6697, 0.1867, 0.8199], ["O", 0.9141, 0.5078, 0.8705], ["B", 0.1521, 0.3646, 0.8845], ["Si", 0.9085, 0.4099, 0.6766], ["O", 0.1522, 0.3587, 0.6105], ["O", 0.5463, 0.8523, 0.7265], ["Si", 0.3358, 0.3494, 0.8899], ["O", 0.9752, 0.88, 0.8627], ["O", 0.9785, 0.7447, 0.9026], ["O", 0.3138, 0.4751, 0.6516], ["O", 0.9445, 0.4823, 0.613], ["O", 0.6917, 0.3607, 0.9663], ["O", 0.5775, 0.9222, 0.8387], ["O", 0.9759, 0.9912, 0.966], ["B", 0.019, 0.4781, 0.8637], ["O", 0.6, 0.0934, 0.7184], ["O", 0.5686, 0.6644, 0.7559], ["Si", 0.5234, 0.2163, 0.8956], ["O", 0.1142, 0.8226, 0.691], ["O", 0.8647, 0.6824, 0.6821], ["O", 0.0219, 0.524, 0.9657], ["O", 0.687, 0.3407, 0.7299], ["O", 0.0058, 0.8383, 0.8093], ["O", 0.4314, 0.1407, 0.7632], ["Si", 0.7297, 0.7186, 0.7433], ["B", 0.4214, 0.5749, 0.6328], ["N", 0.7118, 0.8721, 0.6162], ["O", 0.0098, 0.3716, 0.658], ["Si", 0.3297, 0.008, 0.6264], ["O", 0.2038, 0.2982, 0.8665], ["O", 0.3119, 0.1818, 0.9654], ["O", 0.1628, 0.8126, 0.9663], ["O", 0.7357, 0.7639, 0.7098], ["O", 0.7906, 0.0463, 0.8792], ["O", 0.1321, 0.1415, 0.9308], ["O", 0.1871, 0.8608, 0.6139], ["B", 0.2638, 0.3494, 0.6654], ["O", 0.0017, 0.5673, 0.6914], ["Si", 0.0425, 0.2747, 0.6365], ["B", 0.5095, 0.7822, 0.8476], ["B", 0.4242, 0.4486, 0.7063], ["O", 0.2855, 0.0951, 0.8561], ["O", 0.33, 0.338, 0.6893], ["Si", 0.7485, 0.0256, 0.8464], ["Si", 0.6565, 0.6735, 0.9527], ["B", 0.8956, 0.0035, 0.7597], ["O", 0.7755, 0.1815, 0.8332], ["B", 0.6731, 0.0551, 0.9514], ["N", 0.3125, 0.6656, 0.7568], ["O", 0.1621, 0.9195, 0.7586], ["O", 0.1513, 0.6869, 0.9197], ["O", 0.6789, 0.0235, 0.9236], ["O", 0.6312, 0.6817, 0.9194]]}, "structure_after_r2scan": {"lattice_angstrom": [[9.228, 5.328, 0.0], [-9.228, 5.328, 0.0], [0.0, 0.0, 47.312]], "sites_fractional": [["Si", 0.9923, 0.4963, 0.5793], ["Si", 0.1708, 0.8335, 0.5795], ["Si", 0.9996, 0.9989, 0.5786], ["Si", 0.1649, 0.3383, 0.5772], ["Si", 0.3382, 0.6604, 0.5821], ["Si", 0.3319, 0.1648, 0.5787], ["Si", 0.4923, 0.4953, 0.58], ["Si", 0.6684, 0.8372, 0.5812], ["Si", 0.497, 0.9991, 0.5799], ["Si", 0.6644, 0.3335, 0.5782], ["Si", 0.8309, 0.6662, 0.5718], ["Si", 0.841, 0.1654, 0.5811], ["C", 0.1665, 0.6629, 0.5687], ["C", 0.3326, 0.9991, 0.5646], ["C", 0.1657, 0.1672, 0.5663], ["C", 0.3329, 0.4991, 0.5645], ["C", 0.4996, 0.8329, 0.5675], ["C", 0.4982, 0.3321, 0.5662], ["C", 0.6632, 0.6661, 0.567], ["C", 0.8331, 0.9987, 0.5651], ["C", 0.669, 0.1657, 0.5679], ["C", 0.8307, 0.5001, 0.5642], ["C", 0.0021, 0.8323, 0.5662], ["C", 0.9952, 0.3334, 0.5651], ["Si", 0.1677, 0.6656, 0.5272], ["Si", 0.3336, 0.9996, 0.5257], ["Si", 0.1665, 0.167, 0.5262], ["Si", 0.3333, 0.5001, 0.5258], ["Si", 0.5, 0.8334, 0.5271], ["Si", 0.4989, 0.3327, 0.5262], ["Si", 0.6652, 0.6666, 0.5258], ["Si", 0.8327, 0.0004, 0.526], ["Si", 0.6672, 0.1656, 0.5269], ["Si", 0.833, 0.4996, 0.5247], ["Si", 0.001, 0.8336, 0.5254], ["Si", 0.9985, 0.333, 0.5259], ["C", 0.1667, 0.5, 0.5128], ["C", 0.3333, 0.8333, 0.5128], ["C", 0.1667, 1.0, 0.5128], ["C", 0.3333, 0.3333, 0.5128], ["C", 0.5, 0.6667, 0.5128], ["C", 0.5, 0.1667, 0.5128], ["C", 0.6667, 0.5, 0.5128], ["C", 0.8333, 0.8333, 0.5128], ["C", 0.6667, 1.0, 0.5128], ["C", 0.8333, 0.3333, 0.5128], ["C", 0.0, 0.6667, 0.5128], ["C", 0.0, 0.1667, 0.5128], ["Si", 0.1667, 0.5, 0.4728], ["Si", 0.3333, 0.8333, 0.4728], ["Si", 0.1667, 1.0, 0.4728], ["Si", 0.3333, 0.3333, 0.4728], ["Si", 0.5, 0.6667, 0.4728], ["Si", 0.5, 0.1667, 0.4728], ["Si", 0.6667, 0.5, 0.4728], ["Si", 0.8333, 0.8333, 0.4728], ["Si", 0.6667, 1.0, 0.4728], ["Si", 0.8333, 0.3333, 0.4728], ["Si", 0.0, 0.6667, 0.4728], ["Si", 0.0, 0.1667, 0.4728], ["C", 0.1667, 0.6667, 0.4595], ["C", 0.3333, 0.0, 0.4595], ["C", 0.1667, 0.1667, 0.4595], ["C", 0.3333, 0.5, 0.4595], ["C", 0.5, 0.8333, 0.4595], ["C", 0.5, 0.3333, 0.4595], ["C", 0.6667, 0.6667, 0.4595], ["C", 0.8333, 0.0, 0.4595], ["C", 0.6667, 0.1667, 0.4595], ["C", 0.8333, 0.5, 0.4595], ["C", 0.0, 0.8333, 0.4595], ["C", 0.0, 0.3333, 0.4595], ["Si", 0.1667, 0.6667, 0.4196], ["Si", 0.3333, 0.0, 0.4196], ["Si", 0.1667, 0.1667, 0.4196], ["Si", 0.3333, 0.5, 0.4196], ["Si", 0.5, 0.8333, 0.4196], ["Si", 0.5, 0.3333, 0.4196], ["Si", 0.6667, 0.6667, 0.4196], ["Si", 0.8333, 0.0, 0.4196], ["Si", 0.6667, 0.1667, 0.4196], ["Si", 0.8333, 0.5, 0.4196], ["Si", 0.0, 0.8333, 0.4196], ["Si", 0.0, 0.3333, 0.4196], ["C", 1.0, 0.5, 0.4064], ["C", 0.1667, 0.8333, 0.4064], ["C", 0.0, 0.0, 0.4064], ["C", 0.1667, 0.3333, 0.4064], ["C", 0.3333, 0.6667, 0.4064], ["C", 0.3333, 0.1667, 0.4064], ["C", 0.5, 0.5, 0.4064], ["C", 0.6667, 0.8333, 0.4064], ["C", 0.5, 1.0, 0.4064], ["C", 0.6667, 0.3333, 0.4064], ["C", 0.8333, 0.6667, 0.4064], ["C", 0.8333, 0.1667, 0.4064], ["Si", 1.0, 0.5, 0.3664], ["Si", 0.1667, 0.8333, 0.3664], ["Si", 0.0, 0.0, 0.3664], ["Si", 0.1667, 0.3333, 0.3664], ["Si", 0.3333, 0.6667, 0.3664], ["Si", 0.3333, 0.1667, 0.3664], ["Si", 0.5, 0.5, 0.3664], ["Si", 0.6667, 0.8333, 0.3664], ["Si", 0.5, 1.0, 0.3664], ["Si", 0.6667, 0.3333, 0.3664], ["Si", 0.8333, 0.6667, 0.3664], ["Si", 0.8333, 0.1667, 0.3664], ["C", 0.1667, 0.6667, 0.353], ["C", 0.3333, 0.0, 0.353], ["C", 0.1667, 0.1667, 0.353], ["C", 0.3333, 0.5, 0.353], ["C", 0.5, 0.8333, 0.353], ["C", 0.5, 0.3333, 0.353], ["C", 0.6667, 0.6667, 0.353], ["C", 0.8333, 0.0, 0.353], ["C", 0.6667, 0.1667, 0.353], ["C", 0.8333, 0.5, 0.353], ["C", 0.0, 0.8333, 0.353], ["C", 0.0, 0.3333, 0.353], ["H", 0.1667, 0.6667, 0.3304], ["H", 0.3333, 0.0, 0.3304], ["H", 0.1667, 0.1667, 0.3304], ["H", 0.3333, 0.5, 0.3304], ["H", 0.5, 0.8333, 0.3304], ["H", 0.5, 0.3333, 0.3304], ["H", 0.6667, 0.6667, 0.3304], ["H", 0.8333, 0.0, 0.3304], ["H", 0.6667, 0.1667, 0.3304], ["H", 0.8333, 0.5, 0.3304], ["H", 0.0, 0.8333, 0.3304], ["H", 0.0, 0.3333, 0.3304], ["Si", 0.0033, 0.5026, 0.0003], ["Si", 0.1675, 0.8323, 0.0006], ["Si", 0.9977, 0.9983, 0.0002], ["Si", 0.1692, 0.331, 0.0005], ["Si", 0.3326, 0.6667, 0.0008], ["Si", 0.3323, 0.1701, 0.9997], ["Si", 0.5025, 0.5021, 0.0006], ["Si", 0.6655, 0.8292, 0.0011], ["Si", 0.5086, 0.0017, 0.9986], ["Si", 0.6711, 0.3372, 0.0006], ["Si", 0.831, 0.6676, 1.0], ["Si", 0.8299, 0.1635, 0.9997], ["C", 0.1677, 0.6672, 0.0149], ["C", 0.3377, 0.0026, 0.0108], ["C", 0.1649, 0.1638, 0.0142], ["C", 0.3341, 0.5, 0.0131], ["C", 0.5004, 0.8331, 0.0132], ["C", 0.5013, 0.334, 0.0128], ["C", 0.6669, 0.6659, 0.015], ["C", 0.8319, 0.9988, 0.0133], ["C", 0.6681, 0.1691, 0.0135], ["C", 0.8369, 0.5034, 0.0132], ["C", 0.0005, 0.8333, 0.0127], ["C", 0.9999, 0.3318, 0.0117], ["Si", 0.1666, 0.6666, 0.0538], ["Si", 0.3346, 0.0007, 0.0524], ["Si", 0.166, 0.1658, 0.0535], ["Si", 0.3336, 0.5001, 0.0532], ["Si", 0.4998, 0.8333, 0.0531], ["Si", 0.5001, 0.3334, 0.053], ["Si", 0.6667, 0.6664, 0.0539], ["Si", 0.833, 0.9998, 0.0532], ["Si", 0.6667, 0.1669, 0.0532], ["Si", 0.8343, 0.5012, 0.0531], ["Si", 0.9997, 0.833, 0.053], ["Si", 0.9996, 0.3327, 0.0527], ["C", 0.1667, 0.5, 0.0664], ["C", 0.3333, 0.8333, 0.0664], ["C", 0.1667, 1.0, 0.0664], ["C", 0.3333, 0.3333, 0.0664], ["C", 0.5, 0.6667, 0.0664], ["C", 0.5, 0.1667, 0.0664], ["C", 0.6667, 0.5, 0.0664], ["C", 0.8333, 0.8333, 0.0664], ["C", 0.6667, 1.0, 0.0664], ["C", 0.8333, 0.3333, 0.0664], ["C", 0.0, 0.6667, 0.0664], ["C", 0.0, 0.1667, 0.0664], ["Si", 0.1667, 0.5, 0.1064], ["Si", 0.3333, 0.8333, 0.1064], ["Si", 0.1667, 1.0, 0.1064], ["Si", 0.3333, 0.3333, 0.1064], ["Si", 0.5, 0.6667, 0.1064], ["Si", 0.5, 0.1667, 0.1064], ["Si", 0.6667, 0.5, 0.1064], ["Si", 0.8333, 0.8333, 0.1064], ["Si", 0.6667, 1.0, 0.1064], ["Si", 0.8333, 0.3333, 0.1064], ["Si", 0.0, 0.6667, 0.1064], ["Si", 0.0, 0.1667, 0.1064], ["C", 0.1667, 0.6667, 0.1198], ["C", 0.3333, 0.0, 0.1198], ["C", 0.1667, 0.1667, 0.1198], ["C", 0.3333, 0.5, 0.1198], ["C", 0.5, 0.8333, 0.1198], ["C", 0.5, 0.3333, 0.1198], ["C", 0.6667, 0.6667, 0.1198], ["C", 0.8333, 0.0, 0.1198], ["C", 0.6667, 0.1667, 0.1198], ["C", 0.8333, 0.5, 0.1198], ["C", 0.0, 0.8333, 0.1198], ["C", 0.0, 0.3333, 0.1198], ["Si", 0.1667, 0.6667, 0.1597], ["Si", 0.3333, 0.0, 0.1597], ["Si", 0.1667, 0.1667, 0.1597], ["Si", 0.3333, 0.5, 0.1597], ["Si", 0.5, 0.8333, 0.1597], ["Si", 0.5, 0.3333, 0.1597], ["Si", 0.6667, 0.6667, 0.1597], ["Si", 0.8333, 0.0, 0.1597], ["Si", 0.6667, 0.1667, 0.1597], ["Si", 0.8333, 0.5, 0.1597], ["Si", 0.0, 0.8333, 0.1597], ["Si", 0.0, 0.3333, 0.1597], ["C", 1.0, 0.5, 0.1728], ["C", 0.1667, 0.8333, 0.1728], ["C", 0.0, 0.0, 0.1728], ["C", 0.1667, 0.3333, 0.1728], ["C", 0.3333, 0.6667, 0.1728], ["C", 0.3333, 0.1667, 0.1728], ["C", 0.5, 0.5, 0.1728], ["C", 0.6667, 0.8333, 0.1728], ["C", 0.5, 1.0, 0.1728], ["C", 0.6667, 0.3333, 0.1728], ["C", 0.8333, 0.6667, 0.1728], ["C", 0.8333, 0.1667, 0.1728], ["Si", 1.0, 0.5, 0.2129], ["Si", 0.1667, 0.8333, 0.2129], ["Si", 0.0, 0.0, 0.2129], ["Si", 0.1667, 0.3333, 0.2129], ["Si", 0.3333, 0.6667, 0.2129], ["Si", 0.3333, 0.1667, 0.2129], ["Si", 0.5, 0.5, 0.2129], ["Si", 0.6667, 0.8333, 0.2129], ["Si", 0.5, 1.0, 0.2129], ["Si", 0.6667, 0.3333, 0.2129], ["Si", 0.8333, 0.6667, 0.2129], ["Si", 0.8333, 0.1667, 0.2129], ["C", 0.1667, 0.6667, 0.2262], ["C", 0.3333, 0.0, 0.2262], ["C", 0.1667, 0.1667, 0.2262], ["C", 0.3333, 0.5, 0.2262], ["C", 0.5, 0.8333, 0.2262], ["C", 0.5, 0.3333, 0.2262], ["C", 0.6667, 0.6667, 0.2262], ["C", 0.8333, 0.0, 0.2262], ["C", 0.6667, 0.1667, 0.2262], ["C", 0.8333, 0.5, 0.2262], ["C", 0.0, 0.8333, 0.2262], ["C", 0.0, 0.3333, 0.2262], ["H", 0.1667, 0.6667, 0.2488], ["H", 0.3333, 0.0, 0.2488], ["H", 0.1667, 0.1667, 0.2488], ["H", 0.3333, 0.5, 0.2488], ["H", 0.5, 0.8333, 0.2488], ["H", 0.5, 0.3333, 0.2488], ["H", 0.6667, 0.6667, 0.2488], ["H", 0.8333, 0.0, 0.2488], ["H", 0.6667, 0.1667, 0.2488], ["H", 0.8333, 0.5, 0.2488], ["H", 0.0, 0.8333, 0.2488], ["H", 0.0, 0.3333, 0.2488], ["N", 0.2292, 0.7316, 0.8024], ["Si", 0.3127, 0.934, 0.6898], ["B", 0.8098, 0.4181, 0.6268], ["O", 0.3634, 0.648, 0.6151], ["B", 0.809, 0.752, 0.6835], ["B", 0.7179, 0.3588, 0.9392], ["O", 0.1293, 0.2151, 0.6545], ["N", 0.8594, 0.8137, 0.7584], ["O", 0.5221, 0.0633, 0.882], ["B", 0.0027, 0.0361, 0.9384], ["Si", 0.8183, 0.4993, 0.8891], ["O", 0.8781, 0.9717, 0.8311], ["O", 0.6595, 0.8075, 0.9665], ["O", 0.4721, 0.0024, 0.6141], ["N", 0.8057, 0.6465, 0.8779], ["N", 0.9985, 0.098, 0.7645], ["O", 0.2651, 0.1739, 0.7538], ["O", 0.4797, 0.4971, 0.6134], ["O", 0.545, 0.003, 0.9645], ["B", 0.1532, 0.8006, 0.9102], ["B", 0.218, 0.2214, 0.9537], ["O", 0.6524, 0.2278, 0.9257], ["Si", 0.3526, 0.9767, 0.8736], ["B", 0.8563, 0.9983, 0.6184], ["O", 0.4431, 0.2506, 0.9038], ["O", 0.7502, 0.5336, 0.739], ["N", 0.8819, 0.1476, 0.6173], ["O", 0.2644, 0.9313, 0.9028], ["Si", 0.6464, 0.6388, 0.8852], ["O", 0.5191, 0.4828, 0.875], ["Si", 0.317, 0.0507, 0.7483], ["O", 0.2946, 0.8301, 0.8556], ["O", 0.1544, 0.5436, 0.8486], ["N", 0.5979, 0.1905, 0.8097], ["B", 0.9458, 0.7751, 0.8828], ["N", 0.3247, 0.033, 0.8078], ["Si", 0.1707, 0.6678, 0.9538], ["O", 0.1803, 0.3139, 0.9663], ["O", 0.798, 0.4816, 0.9237], ["O", 0.3106, 0.4206, 0.9125], ["B", 0.7062, 0.2011, 0.7143], ["O", 0.977, 0.9834, 0.613], ["O", 0.8201, 0.2558, 0.6957], ["Si", 0.1877, 0.8698, 0.7953], ["B", 0.6475, 0.4074, 0.7269], ["O", 0.0913, 0.3997, 0.8907], ["O", 0.5212, 0.5216, 0.9661], ["B", 0.5386, 0.9212, 0.7131], ["O", 0.6913, 0.348, 0.8757], ["O", 0.3265, 0.0128, 0.66], ["O", 0.4426, 0.8997, 0.6916], ["O", 0.333, 0.0443, 0.7152], ["O", 0.7988, 0.4161, 0.655], ["O", 0.3828, 0.5144, 0.715], ["O", 0.8063, 0.1426, 0.9651], ["Si", 0.274, 0.6972, 0.8358], ["Si", 0.4461, 0.6409, 0.7391], ["O", 0.5243, 0.3932, 0.7154], ["B", 0.2793, 0.0879, 0.8309], ["O", 0.6282, 0.7599, 0.8684], ["O", 0.8057, 0.6714, 0.9656], ["O", 0.8926, 0.9779, 0.9192], ["B", 0.6729, 0.7806, 0.6426], ["B", 0.469, 0.1113, 0.7947], ["O", 0.1585, 0.1014, 0.828], ["O", 0.7906, 0.8197, 0.6602], ["O", 0.3297, 0.1457, 0.613], ["B", 0.1337, 0.1427, 0.759], ["Si", 0.0142, 0.9461, 0.833], ["O", 0.3122, 0.666, 0.9662], ["O", 0.4212, 0.6875, 0.8379], ["B", 0.2708, 0.674, 0.78], ["O", 0.5433, 0.6726, 0.6495], ["B", 0.797, 0.016, 0.9082], ["O", 0.6822, 0.3572, 0.6122], ["B", 0.0184, 0.6857, 0.6901], ["B", 0.7084, 0.194, 0.8205], ["O", 0.9685, 0.5224, 0.8772], ["B", 0.2003, 0.3691, 0.8921], ["Si", 0.9084, 0.3992, 0.6767], ["O", 0.1526, 0.3623, 0.6101], ["O", 0.5266, 0.8056, 0.727], ["Si", 0.3843, 0.3513, 0.8908], ["O", 0.0148, 0.8871, 0.8647], ["O", 0.0132, 0.768, 0.907], ["O", 0.3171, 0.4641, 0.6517], ["O", 0.9435, 0.479, 0.6129], ["O", 0.6899, 0.3576, 0.9669], ["O", 0.6186, 0.9254, 0.8383], ["O", 0.9855, 0.9892, 0.9659], ["B", 0.0716, 0.4868, 0.8723], ["O", 0.6419, 0.0572, 0.721], ["O", 0.5742, 0.6268, 0.7545], ["Si", 0.5755, 0.2199, 0.8959], ["O", 0.1564, 0.7954, 0.6936], ["O", 0.9145, 0.715, 0.6817], ["O", 0.0267, 0.5229, 0.9657], ["O", 0.6655, 0.2894, 0.7265], ["O", 0.0388, 0.8386, 0.8115], ["O", 0.4659, 0.1038, 0.7654], ["Si", 0.7315, 0.6777, 0.7403], ["B", 0.4223, 0.5687, 0.633], ["N", 0.7115, 0.8692, 0.6165], ["O", 0.0149, 0.3729, 0.657], ["Si", 0.3291, 0.0045, 0.6267], ["O", 0.2321, 0.2914, 0.8726], ["O", 0.3149, 0.1867, 0.9654], ["O", 0.1658, 0.8094, 0.9663], ["O", 0.7288, 0.7263, 0.7072], ["O", 0.8133, 0.0605, 0.8804], ["O", 0.1364, 0.1447, 0.9305], ["O", 0.1868, 0.8589, 0.6138], ["B", 0.2606, 0.3334, 0.664], ["O", 0.9923, 0.5474, 0.6943], ["Si", 0.042, 0.2732, 0.6355], ["B", 0.5535, 0.7866, 0.8478], ["B", 0.4132, 0.4108, 0.7059], ["O", 0.3334, 0.0997, 0.8573], ["O", 0.3209, 0.3082, 0.6872], ["Si", 0.787, 0.0347, 0.847], ["Si", 0.6598, 0.6666, 0.9527], ["B", 0.9187, 0.9514, 0.7607], ["O", 0.8172, 0.1889, 0.8327], ["B", 0.6771, 0.0509, 0.9509], ["N", 0.3144, 0.6203, 0.7612], ["O", 0.1921, 0.8939, 0.7611], ["O", 0.1784, 0.6934, 0.9203], ["O", 0.686, 0.0063, 0.9242], ["O", 0.6412, 0.6638, 0.9191]]}, "definitions": "The barrier for holes is the channel's valence edge less the insulator's, and that for electrons is the insulator's conduction edge less the channel's. By our own rule, the glass's valence edge passes over one filled level for every 20 anions, which in oxides usually puts it 0.2 to 0.7 eV under the highest, and with nitrogen can put it further. Its conduction edge passes over up to as many empty levels that are spread over fewer than ten atoms.", "run_times": ["r²SCAN and HSE06 on the channel's crystal (8 atoms): 8 s on 16 vCPUs (Intel Xeon).", "melt, quench and vibrations of the glass with PET-MAD, 6 runs (131 atoms): 1,328 to 3,482 s each on 4 vCPUs (AMD EPYC, Intel Xeon).", "r²SCAN relaxation of the glass in the DFT code, 6 runs (131 atoms): 194 to 590 s each on 16 vCPUs (Intel Xeon).", "levels of the glass in the DFT code, once with HSE06 and twice with dielectric-dependent PBE0, 6 runs (131 atoms): 362 to 572 s each on 16 vCPUs (Intel Xeon).", "melt and quench of the insulator on the channel with PET-MAD, 10 runs (297 atoms): 783 to 3,584 s each on 16 vCPUs (AMD EPYC, Intel Xeon).", "r²SCAN relaxation of the stack in the DFT code, 10 runs (393 atoms): 177 to 588 s each on 16 vCPUs (Intel Xeon)."]}